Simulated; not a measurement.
{"film": "amorphous In–Ga–Zn oxide (In:Ga:Zn = 4:2:3)", "defect": "one H in an oxygen vacancy", "method": "Plane-wave PAW DFT in VASP 6.6.1, with the potentials In_d, Ga_d_GW, Zn, O and H, at 450 eV, in a periodic amorphous cell of about 72 metal atoms, made self-consistent at the one k-point (¼, ¼, ¼). Each run begins with a rough one in PBEsol, which in a charged cell gives a BRMIX warning, as it starts from neutral atoms. Every run is a single point at a structure that r²SCAN relaxed in our DFT code, in a cell that a learned potential had quenched. A defect's structure is a minimum from a search about one site. It needn't be the lowest there, nor its charge the stable one. The cell has one defect for about 100 O, and a uniform background cancels any charge. Its O are matched to the perfect film's by the least movement, which also names any vacant site, and a distance from the defect is from the nearest of that site and its H. r²SCAN and LAK are meta-GGAs, and HSE06 is a screened hybrid. A quadrupole coupling, as NMR sees it, is C_Q = eQV_zz/h, where V_zz is the largest principal value in size of the electric field gradient at the nucleus, with the atoms at rest and no spin. η is that tensor's asymmetry, from 0 to 1, and near 1 the sign of C_Q means little. Q is 2.85783 for ²H, −25.58 for ¹⁷O, 772 for ¹¹⁵In, 107 for ⁷¹Ga and 122 for ⁶⁷Zn, in mb (Pyykkö, Mol. Phys. 116, 1328, 2018), the last good to 8%. The cores are frozen, so their polarisation is left out. The atoms described are any H, any hydroxyl's O, the nearest metal to any H on metal and, where electrons are trapped, the nearby metal or pair of metals whose spheres gain most s electrons in r²SCAN. Beside an H, those must also match the metals that hold the electrons in our DFT code. If that leaves no O or no metal, the most changed one is added, which is that within 4 Å whose 1s level the defect moves most, up or down. In, Ga and Zn count as bonded to O within 2.65, 2.35 and 2.5 Å, and to H within 2.45, 2.2 and 2.25, and H to O within 1.3.", "film's_making": "The film is modelled by 6 cubic, periodic and stoichiometric cells of 168 atoms, with no surface and no hydrogen of their own. A learned potential cooled each from a melt, at 10 K/ps from 1,900 to 700 K, at no pressure. 2 more of this film's cells were dropped for beginning to crystallise. r²SCAN relaxed the cells to zero pressure, though a cube keeps a shear stress of about 1 GPa, and aged them: it put a vacancy (neutral, and +2) or a proton at each O, or a hydride beside each metal atom, relaxed, undid that and relaxed again, and kept any form that was over 0.04 eV lower with no O–O or metal–metal bond. A wider search can still find lower ones. A sputtered or ALD film isn't made so, and its structure may differ.", "known_errors": "Against PySCF's r²SCAN with all electrons in 11 small molecules, the gradients at In, Ga and Zn were on average 10 to 12% too small with the usual potentials, and 2 to 4% with semicore ones, which free the next s and p shells. With either they were about 4% too small at O, and 3% too large at H. In four cells of amorphous InGaZnO₄, semicore potentials raised In's by 10%, Ga's by 9% and Zn's by 4%. No value here is corrected for that. In five defects' cells with the usual potentials, a cutoff of 600 eV or four k-points moved an element's in r²SCAN by under 1% on average. No larger cell was tried, and no second code has repeated a film.", "lab_check": "Against seven measured couplings of Zn, Ga and O in crystalline oxides and hydroxides, r²SCAN's median miss was 20%, which misses our bar of 15%, LAK's 20% and HSE06's 18%. r²SCAN's were 20 to 26% too small at three Ga, 43% at the one Zn, and up to 17% too large at three O. With semicore potentials, which we tried afterwards, its median miss was 18%. We found none at In or H, or in a film.", "series": "Quadrupole couplings: single H atoms in oxygen vacancies in amorphous In–Ga–Zn oxide (In:Ga:Zn = 4:2:3)", "cell": {"name": "cell 1, site 167", "atoms_with_no_defect": "In32 Ga16 Zn24 O96", "side_Å": 12.83, "film's_density_g/cm³": 6.04}, "charge": "+1", "hydrogen_is": "H on metal", "metals_about_the_vacant_site_in_the_perfect_film": "In2Ga", "atoms_within_4_Å_of_the_defect_or_described_below,_by_their_numbers_in_this_cell,_xyz_in_Å": "the vacant site: 0.09 0.07 0.14; H 167: 0.00 0.00 0.00; Ga 38: 1.46 0.30 -0.69; In 27: -1.43 -1.22 -0.42; O 88: 2.28 1.16 0.73; O 160: -0.81 1.75 1.99; O 111: -0.92 -0.95 -2.49; O 125: 0.36 -2.80 -0.24; O 90: -1.16 2.17 -1.44; O 105: 2.45 -1.19 -0.90; O 128: 1.38 1.12 -2.33; In 10: 0.40 0.52 3.02; O 141: -2.59 -0.56 1.45; In 11: -0.78 3.08 0.41; Ga 33: 2.07 -2.40 0.42; O 157: 2.18 -1.52 2.07; O 153: -0.29 -1.43 3.18; In 30: -0.66 1.03 -3.18; O 142: -3.26 0.07 -1.04; Zn 70: -2.75 1.34 1.92; O 150: -2.15 -2.95 0.46; Ga 35: -2.99 1.92 -1.39; O 130: -2.92 2.65 0.51", "nuclei": [{"nucleus": "²H of atom 167", "is": "an H on metal", "neighbours_(and_how_many_O_each_metal_has)": "Ga at 1.64 Å (3 O), In at 1.92 Å (5 O); nearest O at 2.66 and 2.77 Å", "C_Q_MHz": {"r²SCAN": 0.076, "LAK": 0.079, "HSE06": 0.079}, "η": {"r²SCAN": 0.2, "LAK": 0.21, "HSE06": 0.2}}, {"nucleus": "¹⁷O of atom 160", "is": "the most changed O within 4 Å", "neighbours_(and_how_many_O_each_metal_has)": "Zn at 1.99 Å (5 O), In at 2.01 Å (4 O), In at 2.07 Å (5 O)", "from_the_defect_Å": 2.66, "in_the_perfect_film": "Zn at 2.05 Å (4 O), In at 2.16 Å (5 O), In at 2.18 Å (5 O), In at 2.26 Å (5 O)", "moved_from_there_Å": 0.43, "in_the_perfect_film_in_r²SCAN": {"C_Q_MHz": -2.37, "η": 0.25}, "C_Q_MHz": {"r²SCAN": 5.54, "LAK": 5.12, "HSE06": 5.79}, "η": {"r²SCAN": 0.88, "LAK": 0.88, "HSE06": 0.91}}, {"nucleus": "⁷¹Ga of atom 38", "is": "the nearest metal to an H on metal", "neighbours": "O at 1.81, 1.83 and 1.85 Å; H at 1.64 Å; nearest metal Ga at 2.99 Å", "from_the_defect_Å": 1.63, "in_the_perfect_film": "O at 1.81, 1.82, 1.84 and 1.87 Å; nearest metal Ga at 3.01 Å", "moved_from_there_Å": 0.21, "in_the_perfect_film_in_r²SCAN": {"C_Q_MHz": 12.9, "η": 0.36}, "C_Q_MHz": {"r²SCAN": 12.3, "LAK": 12.3, "HSE06": 13.1}, "η": {"r²SCAN": 0.28, "LAK": 0.29, "HSE06": 0.28}}], "other_atoms_within_4_Å": {"columns": "the atom (and its neighbours), its distance from the defect in Å, C_Q in MHz in the perfect film in r²SCAN, the same here in r²SCAN, LAK and HSE06, and η here in r²SCAN", "rows": ["In 27 (5 O and 1 H, was 6 O) 1.92 -237 -261 -258 -276 0.37", "O 88 (In2Ga) 2.52 4.44 4.54 4.21 4.80 0.41", "O 111 (In3) 2.82 4.34 4.51 4.16 4.76 0.39", "O 125 (InGa2Zn) 2.83 3.47 3.62 3.48 3.71 0.94", "O 90 (In2Ga) 2.85 4.68 4.35 3.96 4.64 0.38", "O 105 (Ga2Zn) 2.87 4.27 4.60 4.30 4.78 0.43", "O 128 (In3Ga) 2.93 -2.70 -2.85 -2.72 -2.94 0.61", "In 10 (4 O, was 5 O) 2.93 153 254 251 269 0.46", "O 141 (In2Zn2) 3.02 -3.17 -3.33 -3.15 -3.55 0.62", "In 11 (5 O) 3.15 202 200 198 210 0.14", "Ga 33 (4 O) 3.18 12.7 14.9 14.8 15.3 0.70", "O 157 (InGa2, was In2Ga) 3.26 2.15 4.72 4.43 4.91 0.13", "O 153 (In2Ga) 3.41 5.11 5.64 5.29 5.87 0.14", "In 30 (6 O) 3.41 139 111 110 118 0.06", "O 142 (InGa2Zn) 3.42 1.92 1.85 1.83 1.92 0.80", "Zn 70 (5 O, was 4 O) 3.58 -17.5 -16.8 -17.1 -17.5 0.43", "O 150 (InGaZn) 3.68 4.24 4.74 4.46 4.97 0.40", "Ga 35 (5 O) 3.82 -18.8 -19.1 -19.2 -19.9 0.66", "O 130 (In2GaZn) 3.98 2.68 1.93 1.82 2.05 0.76"]}, "run_times": ["r²SCAN ground state, with core levels and field gradients, in VASP, 2 runs (168 atoms): 425 to 987 s each on 16 vCPUs (AMD EPYC, Intel Xeon).", "LAK ground state, with core levels and field gradients, in VASP (168 atoms): 1,263 s on 16 vCPUs (AMD EPYC).", "HSE06 ground state, with core levels and field gradients, in VASP (168 atoms): 4,028 s on 16 vCPUs (AMD EPYC)."]}